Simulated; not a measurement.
{"formula": "GdMoO5", "space_group": "P2_1/c", "property": "Bader charges", "method": {"name": "r²SCAN, with Bader's analysis of the density", "program": "our DFT code", "known_error": "In our tests on over 100 crystals, our DFT code's and VASP's mean charges of an element differed by 0.01 e in the median, and by about 0.3 e at most, in perchlorates, where our DFT code's match a calculation with all the electrons."}, "notes": ["Sites are numbered by element in the order of the structure's list, and are given only where an element's atoms differ by 0.05 e or more.", "A Bader charge is not an oxidation state: in a salt it's usually smaller, and in an alloy it also counts how the atoms share the space.", "Our own script averages the atoms' charges, and gives any maximum of the density on a bond between two like atoms of a non-metal or metalloid to those atoms.", "The remaining notes are on the crystal's structure and ground state.", "The gap in r²SCAN is typically 20 to 30% too narrow, by our tests.", "r²SCAN can choose the wrong magnetic order, or give one to a crystal that really has none."], "caution": "The crystal's structure or ground state is in some doubt; see the notes after the results.", "structure": {"cell": {"a": 5.324, "b": 12.596, "c": 6.927, "beta": 116.42}, "sites": [["Gd", "4e", 0.1575, 0.0612, 0.2839], ["Mo", "4e", 0.4176, 0.1361, 0.8554], ["O", "4e", 0.0455, 0.5549, 0.9884], ["O", "4e", 0.2101, 0.0578, 0.9551], ["O", "4e", 0.2693, 0.6596, 0.419], ["O", "4e", 0.2722, 0.2389, 0.2659], ["O", "4e", 0.4845, 0.5771, 0.8392]], "relaxed_in": "r²SCAN", "starting_structure": "a calculated one from the Alexandria database"}, "values": {"mean_charges_e": {"Gd": 2.26, "Mo": 2.76, "O": -1.0}, "charges_of_unlike_sites_e": {"O1": -0.71, "O2": -1.18, "O3": -0.97, "O4": -1.02, "O5": -1.13}, "mean_basin_volumes_Å3": {"Gd": 14.3, "Mo": 10.4, "O": 15.6}}, "ground_state": {"method": "r²SCAN", "program": "our DFT code", "energy_above_hull_meV_per_atom": 53, "magnetic_order": "antiferromagnetic", "kind_of_order_is_decided_in_this_method": false}, "notes_on_the_results": {"notes": ["The remaining notes are on the crystal's structure and ground state.", "The magnetic order is undecided, since the lowest states are too close to rank with confidence."]}, "run_times": {"this_property": ["Our DFT code, r²SCAN single point with Bader charges (28 atoms, 96 k-points, spin-polarised): 2.3 min on 16 vCPUs (AMD EPYC)."]}}